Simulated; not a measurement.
{"formula": "CaFe2O4", "space_group": "Pmmn", "property": "band gap", "method": {"name": "HSE06, without phonons or spin–orbit coupling", "program": "dft", "known_error": "In our tests on 44 magnetic insulators of 3d metals, HSE06 missed the measured gap, mostly an edge of absorption, by 0.7 eV on average, and was usually too wide."}, "notes": ["Coordinates of k are in the reciprocal axes of the conventional cell.", "The remaining notes are on the crystal's structure and ground state.", "r²SCAN+U can choose the wrong magnetic order, or give one to a crystal that really has none."], "caution": "The crystal's structure or ground state is in some doubt; see the notes after the results.", "structure": {"origin_choice": 2, "cell": {"a": 5.954, "b": 11.119, "c": 5.171}, "sites": [["Ca", "2a", 0.25, 0.25, 0.1423], ["Ca", "2b", 0.25, 0.75, 0.4688], ["Fe", "4c", 0, 0, 0], ["Fe", "4e", 0.25, 0.016, 0.5032], ["O", "4e", 0.25, 0.0984, 0.8409], ["O", "4e", 0.25, 0.5899, 0.1822], ["O", "8g", 0.0025, 0.6044, 0.6661]], "relaxed_in": "r²SCAN+U (U = 2.5 eV on Fe)", "starting_structure": "a calculated one from the Alexandria database"}, "values": {"band_gap_eV": 2.49, "gap_type": "direct", "valence_top_at": "zone-boundary point k = (0, 0.5, 0)", "conduction_bottom_at": "zone-boundary point k = (0, 0.5, 0)", "least_direct_gap_eV": 2.49, "sizes_of_the_largest_moments_within_atomic_spheres_μB": {"Fe": 4.04, "O": 0.34}}, "measured": ["Measured on CaFe2O4 (Pnma): band gap 1.9 eV (p-type).", "Measured on CaFe2O4 (orthorhombic, Pnma): band gap 1.9 eV.", "Measured on CaFe2O4 (Pnma): ordered moment 4 μB (for Fe, 4.2 K)."], "ground_state": {"method": "r²SCAN+U", "program": "dft", "energy_above_hull_meV_per_atom": 46, "band_gap_eV": 1.55, "magnetic_order": "antiferromagnetic"}, "notes_on_the_results": {"notes": ["The conduction bands are as low at Γ, to within 0.01 eV.", "The remaining notes are on the crystal's structure and ground state.", "The crystal lies 46 meV per atom above another structure of this formula, one from the Materials Project in space group Pnma."]}, "run_times": {"this_property": ["HSE06 single point with band energies (28 atoms, 24 k-points, bands at 2 k-points, spin-polarised): 79 s on 16 vCPUs (AMD EPYC)."]}}